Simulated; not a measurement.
{"material": "P6₃/mcm Ti₅Si₃(10-10) on P4/nmm HfSiS(001)", "family": "joints between two conductors", "design": {"substrate": "HfSiS", "film": "Ti5Si3", "fit": 1}, "method": "One abrupt interface between two stoichiometric slabs in vacuum, at 0 K, with the film strained to the substrate. Indices are on the axes of each space group's standard setting. Each crystal was relaxed beforehand in r²SCAN+rVV10 in VASP. The learned potential PET-MAD ranked its faces and endings, and with D3 chose the arrangement, and but for magnetic metals and some other magnets set the film's thinning and inner displacements and each slab's far face, which DFT holds as they are. r²SCAN+rVV10 in our DFT code (PAW, 480 eV, dipole correction) relaxed up to 6 Å on each side of the interface, and the same atoms of each slab alone, for up to three pairs of endings. The values are those of the pair with the highest work of separation less the cost of its two cuts, which is the potential's less what the bare slabs gain in DFT.", "check_against_measurements": {"summary": "The works were compared with published values for 30 pairs. The 6 pairs of solid elements, whose values rest on estimated surface energies, were 0.27 J/m² off (root mean square), but the 24 of a metal on a carbide, nitride or boride, mostly measured as liquid drops and then raised by 28% (the median by which the solid metals' calculated surface energies exceed their liquids' measured surface tensions), were 1.3 J/m² too high on average, and their differences hardly beat predicting none (1.15 against 1.26 J/m²). The work functions of 41 faces, nearly all of elements, were 0.31 eV off, and 0.11 eV too low on average. Works between other compounds, and the distance, are unchecked. About a fifth of the library was added after this comparison: most of its magnets, ordered alloys and semimetals, every crystal of over 24 atoms, and those with Pr, Nd or a noble gas.", "properties": {"work of separation": {"bar": "missed, with an error in a change of 1.18 J/m², against a bar of 0.45 and 1.44 for predicting no change", "least_change_taken_as_resolved": "1.45 J/m²"}, "contact potential": {"bar": "missed, with an error in a change of 0.41 eV, against a bar of 0.30 and 0.82 for predicting no change", "least_change_taken_as_resolved": "0.45 eV"}}}, "warnings": ["Nothing tests how far the two crystals would react in time, or whether this interface could be grown. Other faces, endings or oxygen contents can give very different values."], "caution": "Some of these results are doubtful; see the notes after them.", "substrate": {"formula": "HfSiS", "space_group": "P4/nmm", "lattice_lengths_A": [3.515, 3.515, 7.999], "face": "(001)", "cells_in_the_ending": 1, "outer_planes_before_relaxing": "S, Hf at 0.9 Å", "on_the_relaxed_bare_face": "each element's outermost atom lies at a depth of 0.0 Å for S, 1.0 Å for Hf and 3.1 Å for Si", "bare_work_function_eV": 4.74}, "film": {"formula": "Ti5Si3", "space_group": "P6_3/mcm", "lattice_lengths_A": [7.44, 7.44, 5.104], "face": "(10-10)", "cells_in_the_ending": 1, "outer_planes_before_relaxing": "Ti₂, Ti₂ at 0.5 Å, Si₂ at 0.9 Å, Si₂ at 2.3 Å", "on_the_relaxed_bare_face": "each element's outermost atom lies at a depth of 0.0 Å for Ti and 0.7 Å for Si", "note": "The lattice lengths are the unstrained crystal's, and the bare levels the strained film's.", "bare_work_function_eV": 3.81}, "fit": "2 cells of Ti₅Si₃(10-10) on 6 of HfSiS(001), with [0001] along [110], in 74.1 Å² and 136 atoms; the film is strained by +0.2% and −2.6% in the plane and +0.5% along its normal", "values": {"work_of_separation_J_per_m2": 2.69, "shortest_distance_across_A": 2.46, "contact_potential_eV": -0.93}, "standard_errors": {}, "definitions": {"work_of_separation_J_per_m2": "The energy to part the interface into two relaxed slabs, with the film still strained.", "shortest_distance_across_A": "The shortest distance between an atom of the substrate and one of the film.", "contact_potential_eV": "The film's work function less the substrate's, on the bare faces that join."}, "search": ["the learned potential PET-MAD, with D3's dispersion, relaxed 30 placings of 3 pairs of endings, and has a work of separation of 2.75 J/m² for this one", "HfSiS ends, before relaxing and in one cell of its face, in S, Hf at 0.9 Å", "Ti₅Si₃ ends, before relaxing and in one cell of its face, in Ti₂, Ti₂ at 0.5 Å, Si₂ at 0.9 Å, Si₂ at 2.3 Å"], "other_endings": ["in the same DFT with Ti₅Si₃ ending in Ti₂Si₂, Ti₂ at 1.6 Å, Ti₂ at 2.1 Å, Si₂ at 2.5 Å, which ranks 1.32 J/m² behind: contact potential −0.81 eV and work of separation 1.37 J/m², with a bare work function of 3.93 eV for Ti₅Si₃ and Ti–S nearest across (its joined cell's furthest atom, of S, moved 0.22 Å)", "in the same DFT with Ti₅Si₃ ending in Si₂, Ti₂ at 0.4 Å, Ti₂ at 0.9 Å, Ti₂Si₂ at 2.5 Å, which ranks 1.35 J/m² behind: contact potential −0.09 eV and work of separation 1.25 J/m², with a bare work function of 4.66 eV for Ti₅Si₃ and Si–S nearest across (its joined cell's furthest atom, of Si, moved 0.29 Å)"], "bonding": "shortest distance across 2.46 Å (Ti–S, the film's atom first); contacts within 1.17 times their covalent radii and 0.7 Å of both atoms' shortest: Ti–S 16.2 per nm² at 2.46–2.58 Å", "structure": {"cell_A": [[3.515, 3.515, 0.0], [-10.544, 10.544, 0.0], [0.0, 0.0, 40.32]], "symbols": "S Hf Si Si Hf S S Hf Si Si Hf S S Hf Si Si Hf S S Hf Si Si Hf S S Hf Si Si Hf S S Hf Si Si Hf S S Hf Si Si Hf S S Hf Si Si Hf S S Hf Si Si Hf S S Hf Si Si Hf S S Hf Si Si Hf S S Hf Si Si Hf S Ti Ti Si Si Ti Ti Ti Ti Si Si Si Si Ti Ti Ti Ti Ti Ti Si Si Ti Ti Ti Ti Si Si Si Si Ti Ti Ti Ti Ti Ti Si Si Ti Ti Ti Ti Si Si Si Si Ti Ti Ti Ti Ti Ti Si Si Ti Ti Ti Ti Si Si Si Si Ti Ti Ti Ti", "substrate_atoms": 72, "positions_from_the_learned_potential_A": [[-5.27, 7.03, 6.58], [-7.03, 8.79, 7.55], [-3.52, 10.55, 9.66], [-5.27, 8.79, 9.66], [-5.27, 7.03, 11.79], [-7.03, 8.79, 12.68], [-5.27, 7.03, 14.61], [-7.03, 8.79, 15.5], [-7.03, 7.04, 17.62], [-5.27, 8.8, 17.63], [-5.27, 7.03, 19.72], [-6.98, 8.87, 20.75], [-5.27, 10.55, 6.58], [-7.03, 12.3, 7.55], [-7.03, 10.55, 9.66], [-5.27, 12.3, 9.66], [-5.27, 10.54, 11.79], [-7.03, 12.3, 12.68], [-5.27, 10.54, 14.61], [-7.03, 12.3, 15.5], [-7.01, 10.56, 17.63], [-8.77, 8.81, 17.63], [-5.25, 10.59, 19.74], [-6.95, 12.35, 20.75], [-1.76, 3.52, 6.58], [-3.51, 5.27, 7.55], [-0.0, 7.03, 9.66], [-1.76, 5.27, 9.66], [-1.76, 3.51, 11.79], [-3.51, 5.27, 12.68], [-1.76, 3.51, 14.61], [-3.51, 5.27, 15.5], [-0.02, 7.01, 17.63], [-1.78, 5.25, 17.63], [-1.8, 3.49, 19.74], [-3.57, 5.19, 20.75], [-1.76, 7.03, 6.58], [-3.51, 8.79, 7.55], [-3.52, 7.03, 9.66], [-1.76, 8.79, 9.66], [-1.76, 7.03, 11.79], [-3.51, 8.79, 12.68], [-1.76, 7.03, 14.61], [-3.51, 8.79, 15.5], [-3.52, 7.02, 17.62], [-1.76, 8.78, 17.63], [-1.78, 6.98, 19.74], [-3.51, 8.79, 20.66], [-8.79, 10.55, 6.58], [0.0, 1.76, 7.55], [3.51, 3.52, 9.66], [1.76, 1.76, 9.66], [-8.79, 10.54, 11.79], [-0.0, 1.76, 12.68], [-8.79, 10.54, 14.61], [-0.0, 1.76, 15.5], [-10.53, 10.55, 17.63], [-8.78, 12.31, 17.62], [-8.74, 10.57, 19.74], [0.0, 1.76, 20.66], [1.76, 3.52, 6.58], [0.0, 5.27, 7.55], [-0.0, 3.52, 9.66], [1.76, 5.27, 9.66], [1.76, 3.51, 11.79], [0.0, 5.27, 12.68], [1.76, 3.51, 14.61], [0.0, 5.27, 15.5], [-0.01, 3.51, 17.63], [1.75, 5.27, 17.62], [1.76, 3.51, 19.73], [-0.08, 5.22, 20.75], [-3.09, 6.6, 33.61], [-2.19, 2.19, 33.61], [-1.2, 4.73, 33.74], [-0.55, 7.58, 33.74], [0.21, 3.31, 32.15], [-1.97, 8.99, 32.15], [-0.88, 6.15, 31.58], [-2.63, 4.39, 31.58], [1.61, 5.42, 31.17], [-3.37, 6.88, 31.17], [-0.72, 4.23, 29.8], [-1.04, 8.07, 29.8], [1.76, 3.51, 29.4], [0.0, 1.76, 29.4], [-2.86, 2.86, 28.88], [-2.41, 5.92, 28.88], [-0.45, 3.97, 27.27], [-4.82, 4.82, 27.27], [-3.82, 7.34, 27.28], [-1.44, 1.45, 27.28], [-2.39, 5.92, 25.71], [-2.86, 2.88, 25.71], [-3.51, 8.79, 25.16], [-5.27, 7.03, 25.14], [-4.53, 4.55, 24.74], [-0.72, 4.25, 24.74], [-3.3, 6.91, 23.43], [-1.87, 1.96, 23.43], [-0.82, 6.15, 22.94], [-2.63, 4.44, 22.94], [-5.43, 5.49, 22.5], [0.22, 3.36, 22.5], [-8.36, 11.87, 33.61], [-7.46, 7.47, 33.61], [-6.47, 10.0, 33.74], [-5.83, 12.85, 33.74], [-5.06, 8.58, 32.15], [3.31, 3.72, 32.15], [-6.15, 11.42, 31.58], [-7.91, 9.67, 31.58], [-3.66, 10.69, 31.17], [-8.64, 12.15, 31.17], [-5.99, 9.51, 29.8], [-6.31, 13.34, 29.8], [-3.51, 8.79, 29.4], [-5.27, 7.03, 29.4], [-8.13, 8.14, 28.88], [-7.69, 11.2, 28.88], [-5.72, 9.23, 27.27], [-6.58, 13.61, 27.27], [1.45, 2.07, 27.28], [-6.71, 6.72, 27.28], [-7.68, 11.18, 25.72], [-4.64, 11.65, 25.71], [1.76, 3.51, 25.14], [0.0, 1.76, 25.16], [-6.3, 13.32, 24.75], [-6.01, 9.51, 24.74], [-8.66, 12.09, 23.43], [-3.72, 10.66, 23.43], [-6.2, 11.43, 22.94], [-7.9, 9.61, 22.94], [3.3, 3.67, 22.5], [-5.11, 8.57, 22.5]], "relaxed_positions_A": [[-5.27, 7.03, 6.58], [-7.03, 8.79, 7.55], [-3.52, 10.55, 9.66], [-5.27, 8.79, 9.66], [-5.27, 7.03, 11.79], [-7.03, 8.79, 12.68], [-5.27, 7.03, 14.61], [-7.03, 8.79, 15.5], [-7.02, 7.04, 17.65], [-5.26, 8.8, 17.66], [-5.27, 7.03, 19.77], [-6.97, 8.86, 20.8], [-5.27, 10.55, 6.58], [-7.03, 12.3, 7.55], [-7.03, 10.55, 9.66], [-5.27, 12.3, 9.66], [-5.27, 10.54, 11.79], [-7.03, 12.3, 12.68], [-5.27, 10.54, 14.61], [-7.03, 12.3, 15.5], [-7.01, 10.56, 17.65], [-8.77, 8.81, 17.65], [-5.25, 10.58, 19.78], [-6.96, 12.36, 20.8], [-1.76, 3.52, 6.58], [-3.51, 5.27, 7.55], [-0.0, 7.03, 9.66], [-1.76, 5.27, 9.66], [-1.76, 3.51, 11.79], [-3.51, 5.27, 12.68], [-1.76, 3.51, 14.61], [-3.51, 5.27, 15.5], [-0.02, 7.01, 17.65], [-1.78, 5.25, 17.65], [-1.79, 3.49, 19.78], [-3.58, 5.2, 20.8], [-1.76, 7.03, 6.58], [-3.51, 8.79, 7.55], [-3.52, 7.03, 9.66], [-1.76, 8.79, 9.66], [-1.76, 7.03, 11.79], [-3.51, 8.79, 12.68], [-1.76, 7.03, 14.61], [-3.51, 8.79, 15.5], [-3.52, 7.02, 17.65], [-1.76, 8.78, 17.66], [-1.78, 6.99, 19.78], [-3.51, 8.79, 20.73], [-8.79, 10.55, 6.58], [0.0, 1.76, 7.55], [3.51, 3.52, 9.66], [1.76, 1.76, 9.66], [-8.79, 10.54, 11.79], [0.0, 1.76, 12.68], [-8.79, 10.54, 14.61], [0.0, 1.76, 15.5], [-10.53, 10.55, 17.66], [-8.78, 12.31, 17.65], [-8.75, 10.56, 19.78], [0.0, 1.76, 20.73], [1.76, 3.52, 6.58], [0.0, 5.27, 7.55], [-0.0, 3.52, 9.66], [1.76, 5.27, 9.66], [1.76, 3.51, 11.79], [0.0, 5.27, 12.68], [1.76, 3.51, 14.61], [0.0, 5.27, 15.5], [-0.01, 3.51, 17.66], [1.75, 5.27, 17.65], [1.76, 3.51, 19.77], [-0.07, 5.21, 20.8], [-3.09, 6.6, 33.73], [-2.19, 2.19, 33.73], [-1.2, 4.73, 33.86], [-0.55, 7.58, 33.86], [0.21, 3.31, 32.26], [-1.97, 8.99, 32.26], [-0.88, 6.15, 31.69], [-2.64, 4.39, 31.7], [1.61, 5.42, 31.29], [-3.37, 6.88, 31.29], [-0.72, 4.23, 29.92], [-1.04, 8.07, 29.92], [1.76, 3.51, 29.52], [0.0, 1.76, 29.52], [-2.86, 2.86, 29.0], [-2.41, 5.92, 29.0], [-0.46, 3.98, 27.37], [-4.81, 4.81, 27.37], [-3.83, 7.34, 27.38], [-1.44, 1.44, 27.38], [-2.4, 5.92, 25.81], [-2.87, 2.87, 25.81], [-3.51, 8.79, 25.23], [-5.27, 7.03, 25.21], [-4.53, 4.53, 24.83], [-0.74, 4.25, 24.83], [-3.29, 6.91, 23.51], [-1.88, 1.98, 23.51], [-0.81, 6.14, 22.98], [-2.65, 4.46, 22.98], [-5.43, 5.47, 22.58], [0.2, 3.36, 22.58], [-8.36, 11.87, 33.73], [-7.46, 7.47, 33.73], [-6.47, 10.0, 33.86], [-5.83, 12.85, 33.86], [-5.06, 8.58, 32.26], [3.31, 3.72, 32.26], [-6.15, 11.42, 31.69], [-7.91, 9.67, 31.7], [-3.66, 10.69, 31.29], [-8.64, 12.15, 31.29], [-5.99, 9.51, 29.92], [-6.31, 13.34, 29.92], [-3.51, 8.79, 29.52], [-5.27, 7.03, 29.52], [-8.13, 8.14, 29.0], [-7.69, 11.2, 29.0], [-5.74, 9.25, 27.37], [-6.56, 13.59, 27.37], [1.45, 2.07, 27.38], [-6.71, 6.72, 27.38], [-7.67, 11.19, 25.81], [-4.63, 11.66, 25.81], [1.76, 3.51, 25.21], [0.0, 1.76, 25.23], [-6.29, 13.32, 24.83], [-6.01, 9.52, 24.83], [-8.66, 12.08, 23.51], [-3.73, 10.67, 23.51], [-6.22, 11.44, 22.98], [-7.89, 9.6, 22.98], [3.32, 3.67, 22.58], [-5.12, 8.59, 22.58]], "largest_force_eV_per_A": 0.015}, "notes_on_the_results": {"warnings": ["HfSiS has few states at its Fermi level, which its faces, strain or doping can therefore move, and it's calculated without spin–orbit coupling."]}, "run_times": ["structure search with the learned potential PET-MAD and D3 (136 atoms): 167 s on 16 vCPUs (AMD EPYC).", "r²SCAN+rVV10 relaxation of a slab in our DFT code, 7 runs (64 to 136 atoms): 114 to 803 s each on 16 vCPUs (Intel Xeon).", "r²SCAN+rVV10 single point of a slab in our DFT code, 3 runs (136 atoms): 457 to 537 s each on 60 vCPUs (Intel Xeon).", "r²SCAN+rVV10 single point of a slab in our DFT code, 4 runs (64 to 72 atoms): 133 to 565 s each on 16 vCPUs (Intel Xeon)."]}